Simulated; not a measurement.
{"formula": "TiIrAs", "space_group": "F-43m", "property": "dielectric response", "method": {"name": "r²SCAN perturbation theory, at 0 K", "program": "dft"}, "notes": ["In our tests on crystals that have gaps under 1.5 eV and no Pb or Bi, the electronic permittivity was up to 40% off.", "The indices and the reflectance, at normal incidence, hold well below the gap and above the vibrations, and the polarisability is by Clausius and Mossotti's relation.", "The listed frequencies are harmonic, at Γ and transverse, with each degenerate set given once. Stability away from Γ wasn't calculated.", "The static permittivity is for a cell that keeps its shape, so it leaves out any part from a piezoelectric strain.", "The values leave out spin–orbit coupling.", "The remaining notes are on the crystal's structure and ground state.", "The gap in r²SCAN is typically 20 to 30% too narrow, by our tests.", "With spin–orbit coupling a gap in r²SCAN is usually too narrow, so it needn't be nearer the real one than the gap without."], "caution": "Some of these results are doubtful; see the notes after them.", "structure": {"cell": {"a": 5.901}, "sites": [["Ti", "4a", 0, 0, 0], ["Ir", "4c", 0.25, 0.25, 0.25], ["As", "4b", 0.5, 0.5, 0.5]], "relaxed_in": "r²SCAN", "starting_structure": "a calculated one from the Open Quantum Materials Database"}, "values": {"static_permittivity": 24.2, "electronic_permittivity": 16.9, "ionic_permittivity": 7.24, "refractive_index": 4.11, "principal_refractive_indices": [4.114, 4.114, 4.114], "birefringence": 0.0, "reflectance_below_the_gap": 0.371, "electronic_polarisability_Å3_per_formula_unit": 10.3, "static_permittivity_tensor": [[24.2, 0, 0], [0, 24.2, 0], [0, 0, 24.2]], "electronic_permittivity_tensor": [[16.9, 0, 0], [0, 16.9, 0], [0, 0, 16.9]], "born_charges_e": [{"site": "Ti", "mean": 3.22}, {"site": "Ir", "mean": -5.14}, {"site": "As", "mean": 1.92}], "infrared_active_frequencies_cm-1": [201, 257], "permittivity_that_each_adds": [3.53, 3.71], "other_optical_frequencies_cm-1": [], "highest_polar_longitudinal_frequency_cm-1": 290}, "ground_state": {"method": "r²SCAN", "program": "dft", "energy_above_hull_meV_per_atom": 0, "magnetic_order": "none"}, "notes_on_the_results": {"notes": ["The k-mesh may be coarse for the vibrations. It wasn't refined further, since a small error in their forces would change the static permittivity by under 4%.", "The least direct gap is only 1.13 eV in r²SCAN, whose gaps are usually too narrow, so the electronic permittivity and the figures that grow with it may be too large. In our tests r²SCAN's ε∞ was 7% above measurement in GaAs, but 29% in Cu₂O, whose band edge has d states.", "Of the 7.24 that the ions add to the mean permittivity, 3.71 comes from the vibration at 257 cm⁻¹ (kinetic energy 85% Ti and 11% Ir) and 3.53 from that at 201 cm⁻¹ (72% As and 28% Ir). The polar vibrations' mean frequency, weighted by what each adds and taken over inverse squares, is 224 cm⁻¹.", "The lowest optical vibration's kinetic energy is 72% As and 28% Ir, and the highest one's 85% Ti and 11% Ir."], "on_the_method": {"known_error": "In our tests against measurements, in r²SCAN, electronic permittivities over 5, in transition metals' compounds, were typically 16% too high (12 crystals), and static ones from 20 to 40 were 16% off (20, mostly measured at room temperature)."}}, "run_times": {"this_property": ["r²SCAN DFPT Γ-point phonons, permittivity and Born charges with their ground state (3 atoms, 432 k-points, further k-points of its own for the field's response): 19 s on 4 vCPUs (AMD EPYC)."]}}